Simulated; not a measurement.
{"formula": "ThSi2", "space_group": "P6/mmm", "property": "relaxed structure and ground state", "method": {"name": "HSEsol", "program": "dft", "in_general": "The crystal is relaxed with density functional theory in a plane-wave PAW code, using HSEsol, a hybrid of PBEsol with a quarter of exact exchange at short range, with spin. DFT starts from a learned potential's guess (PET-MAD or PET-OMat) where that lies near the starting structure, and from the starting structure too where the guess goes far. A few collinear magnetic orders are tried wherever a moment survives, and the relaxation keeps the starting symmetry unless such an order lowers it. All this is at 0 K, for perfectly ordered crystals, without zero-point energy, spin–orbit coupling, a Hubbard U or long-range dispersion forces. Here r²SCAN relaxes each crystal first and searches its magnetic orders. HSEsol then relaxes it again on a coarser k-mesh, and its energy is corrected to the usual mesh by the change that r²SCAN shows between the two. In HSE06, where we tested it, that leaves an error of about 2 meV per atom in an insulator, and up to 20 in a metal. Where both functionals give a crystal no moments and a gap of over 0.15 eV, and r²SCAN shows that the coarser mesh displaces its structure, that is corrected in the same way.", "caveats": ["HSEsol keeps HSE06's screening length, which HSE06's authors chose partly by its agreement with 13 solids' measured band gaps.", "Real samples usually lack some of their Si. This is the ideal structure, with none missing."]}, "notes": ["Thorium has no stable isotope, so this crystal is radioactive.", "HSEsol began from r²SCAN's result, and ran on a coarser k-mesh. Its energy is corrected to the usual mesh by the change that r²SCAN shows between the two, which in a metal leaves it uncertain by 5 to 20 meV per atom."], "structure": {"cell": {"a": 4.082, "c": 4.133}, "sites": [["Th", "1a", 0, 0, 0], ["Si", "2d", "1/3", "2/3", 0.5]], "relaxed_in": "HSEsol", "starting_structure": "a measured one from the Crystallography Open Database", "before_relaxation": {"space_group": "P6/mmm", "cell": {"a": 4.136, "c": 4.126}, "sites": [["Th", "1a", 0, 0, 0], ["Si", "2d", "1/3", "2/3", 0.5]]}}, "values": {"volume_Å3_per_atom": 19.89, "density_g_per_cm3": 8.02, "formation_energy_eV_per_atom": -0.687, "band_gap_eV": 0.0, "magnetic_order": "none"}, "measured": ["Measured at an unlisted temperature: a = 4.136 Å and c = 4.126 Å (Brown, Acta Crystallographica 14, 860, 1961; COD 2310354). The relaxed volume is 2.4% smaller."], "notes_on_the_results": {"notes": ["Relaxed ThSi₂: space group P6/mmm, 3 atoms in the primitive cell, 19.89 Å³ per atom, 8.02 g/cm³", "Neighbours: Th has 12 Si at 3.13 Å. Si has 3 Si at 2.36 Å and 6 Th at 3.13 Å.", "Formation energy: −0.687 eV per atom, from fcc Th (space group Fm-3m) and Si (space group Fd-3m).", "Magnetism: no moments. No lower state with moments came from a search in r²SCAN.", "r²SCAN had relaxed the crystal to 20.42 Å³ per atom.", "Band gap (HSEsol): none, so it is a metal."]}, "run_times": {"this_calculation": ["r²SCAN single point, 13 runs: from 4 s (3 atoms, 9×9×9 k-mesh, spin-polarised, light settings) to 11 s (6 atoms, 450 k-points, spin-polarised, light settings) on 4 vCPUs, summing to 84 s.", "r²SCAN relaxation (3 atoms, 9×9×9 k-mesh, 6 steps): 8 s on 4 vCPUs (AMD EPYC).", "r²SCAN relaxation (3 atoms, 16×16×16 k-mesh, 5 steps): 8 s on 16 vCPUs (AMD EPYC).", "HSEsol relaxation (3 atoms, 8×8×8 k-mesh, 6 steps): 2.1 min on 16 vCPUs (AMD EPYC).", "Together these used 42 vCPU-minutes."]}}